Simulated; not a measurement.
{"formula": "KEuP4O12", "space_group": "P2_1/c", "property": "Bader charges", "method": {"name": "r²SCAN, with Bader's analysis of the density", "program": "our DFT code", "known_error": "In our tests on over 100 crystals, our DFT code's and VASP's mean charges of an element differed by 0.01 e in the median, and by about 0.3 e at most, in perchlorates, where our DFT code's match a calculation with all the electrons."}, "notes": ["Sites are numbered by element in the order of the structure's list, and are given only where an element's atoms differ by 0.05 e or more.", "A Bader charge is not an oxidation state: in a salt it's usually smaller, and in an alloy it also counts how the atoms share the space.", "Our own script averages the atoms' charges, and gives any maximum of the density on a bond between two like atoms of a non-metal or metalloid to those atoms.", "The remaining notes are on the crystal's structure and ground state.", "r²SCAN puts Eu's filled 4f levels too high, which narrows the gap of a compound of divalent Eu or closes it, and its volume can be 5% too small. It also binds trivalent Eu too weakly, by about 0.6 eV for each Eu atom beyond its usual error, in our test against measurement.", "Beside the open 4f shell of trivalent Ce, Eu or Yb, the gap in r²SCAN usually opens at the 4f levels, and was 4 to 8 times too narrow in our tests on five oxides.", "r²SCAN can choose the wrong magnetic order, or give one to a crystal that really has none."], "caution": "The crystal's structure or ground state is in some doubt; see the notes after the results.", "structure": {"cell": {"a": 10.441, "b": 9.019, "c": 12.782, "beta": 125.74}, "sites": [["K", "4e", 0.2551, 0.0712, 0.045], ["Eu", "4e", 0.3147, 0.7272, 0.8135], ["P", "4e", 0.0175, 0.0231, 0.2664], ["P", "4e", 0.1971, 0.6038, 0.0179], ["P", "4e", 0.3173, 0.1702, 0.3575], ["P", "4e", 0.3843, 0.0958, 0.739], ["O", "4e", 0.0349, 0.5468, 0.8901], ["O", "4e", 0.0596, 0.5878, 0.7044], ["O", "4e", 0.142, 0.5913, 0.3155], ["O", "4e", 0.1469, 0.1535, 0.3298], ["O", "4e", 0.1621, 0.7059, 0.0897], ["O", "4e", 0.2609, 0.0525, 0.5915], ["O", "4e", 0.2728, 0.2083, 0.7491], ["O", "4e", 0.3022, 0.6548, 0.9824], ["O", "4e", 0.3612, 0.0318, 0.3218], ["O", "4e", 0.4214, 0.2381, 0.4875], ["O", "4e", 0.4242, 0.5357, 0.3236], ["O", "4e", 0.4832, 0.6809, 0.7445]], "relaxed_in": "r²SCAN", "starting_structure": "a measured one from the Crystallography Open Database"}, "values": {"mean_charges_e": {"K": 0.91, "Eu": 2.31, "P": 3.87, "O": -1.56}, "charges_of_unlike_sites_e": {"O1": -1.59, "O2": -1.55, "O3": -1.54, "O4": -1.61, "O5": -1.53, "O6": -1.61, "O7": -1.6, "O8": -1.54, "O9": -1.53, "O10": -1.54, "O11": -1.54, "O12": -1.54}, "mean_basin_volumes_Å3": {"K": 21.3, "Eu": 14.6, "P": 2.9, "O": 16.0}}, "ground_state": {"method": "r²SCAN", "program": "our DFT code", "energy_above_hull_meV_per_atom": 0, "magnetic_order": "ferromagnetic", "kind_of_order_is_decided_in_this_method": false}, "notes_on_the_results": {"notes": ["The basins leave out 2% of the cell, where the density is under 0.001 electrons per bohr³.", "The remaining notes are on the crystal's structure and ground state.", "Its Eu has a moment of about 6 μB, which marks it as trivalent, or nearly so. The real trivalent ion has no moment in its ground state, since its orbital moment, which is left out here, cancels its spin. r²SCAN also puts its one empty majority-spin 4f level at or just above the Fermi level, which closes any real gap or makes it far too narrow.", "The magnetic order is undecided, since the lowest states are too close to rank with confidence."]}, "run_times": {"this_property": ["Our DFT code, r²SCAN single point with Bader charges (72 atoms, 48 k-points, spin-polarised): 7.5 min on 16 vCPUs (AMD EPYC)."]}}